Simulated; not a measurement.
{"formula": "MgAl2B28", "space_group": "P1", "property": "electric field gradients and quadrupole couplings", "method": {"name": "r²SCAN", "program": "dft", "known_error": "In our tests on 74 crystals, 83 quadrupole couplings of various elements lay typically 10% from the measured ones, and within 25% four times in five, though small ones can be far off."}, "notes": ["The gradients are for atoms at rest. Vzz is the tensor's principal value of largest size. A coupling is the size of eQVzz/h, for the isotope's tabulated quadrupole moment Q (Stone, IAEA, INDC(NDS)-0833, 2021). A site's number counts its element's sites in the structure's order."], "caution": "Some of these results are doubtful; see the notes after them.", "values": {"sites": {"Mg1": {"Vzz_1e21_V_per_m2": 1.85, "asymmetry": 0.74, "isotope": "25Mg", "quadrupole_coupling_size_MHz": 8.9, "highest_NQR_line_MHz": 2.46}, "Mg2": {"Vzz_1e21_V_per_m2": 1.47, "asymmetry": 0.37, "isotope": "25Mg", "quadrupole_coupling_size_MHz": 7.06, "highest_NQR_line_MHz": 2.07}, "Al1": {"Vzz_1e21_V_per_m2": 4.82, "asymmetry": 0.86, "Vzz_axis": "at 89° to its shortest bond (to B)", "isotope": "27Al", "quadrupole_coupling_size_MHz": 17.1, "highest_NQR_line_MHz": 4.62}, "Al2": {"Vzz_1e21_V_per_m2": 5.21, "asymmetry": 0.74, "Vzz_axis": "at 83° to its shortest bond (to B)", "isotope": "27Al", "quadrupole_coupling_size_MHz": 18.5, "highest_NQR_line_MHz": 5.09}, "Al3": {"Vzz_1e21_V_per_m2": 5.16, "asymmetry": 0.8, "Vzz_axis": "at 82° to its shortest bond (to B)", "isotope": "27Al", "quadrupole_coupling_size_MHz": 18.3, "highest_NQR_line_MHz": 4.99}, "Al4": {"Vzz_1e21_V_per_m2": 3.69, "asymmetry": 0.11, "Vzz_axis": "at 82° to its shortest bond (to B)", "isotope": "27Al", "quadrupole_coupling_size_MHz": 13.1, "highest_NQR_line_MHz": 3.91}, "B1": {"Vzz_1e21_V_per_m2": -0.41, "asymmetry": 0.98, "isotope": "11B", "quadrupole_coupling_size_MHz": 0.399, "highest_NQR_line_MHz": 0.229}, "B2": {"Vzz_1e21_V_per_m2": -0.91, "asymmetry": 0.35, "isotope": "11B", "quadrupole_coupling_size_MHz": 0.894, "highest_NQR_line_MHz": 0.456}, "B3": {"Vzz_1e21_V_per_m2": -1.23, "asymmetry": 0.41, "isotope": "11B", "quadrupole_coupling_size_MHz": 1.2, "highest_NQR_line_MHz": 0.618}, "B4": {"Vzz_1e21_V_per_m2": -1.27, "asymmetry": 0.27, "isotope": "11B", "quadrupole_coupling_size_MHz": 1.25, "highest_NQR_line_MHz": 0.63}, "B5": {"Vzz_1e21_V_per_m2": -0.95, "asymmetry": 0.52, "isotope": "11B", "quadrupole_coupling_size_MHz": 0.93, "highest_NQR_line_MHz": 0.485}, "B6": {"Vzz_1e21_V_per_m2": -0.97, "asymmetry": 0.18, "isotope": "11B", "quadrupole_coupling_size_MHz": 0.948, "highest_NQR_line_MHz": 0.476}, "B7": {"Vzz_1e21_V_per_m2": -0.75, "asymmetry": 0.38, "isotope": "11B", "quadrupole_coupling_size_MHz": 0.736, "highest_NQR_line_MHz": 0.377}, "B8": {"Vzz_1e21_V_per_m2": -1.06, "asymmetry": 0.76, "isotope": "11B", "quadrupole_coupling_size_MHz": 1.04, "highest_NQR_line_MHz": 0.567}, "B9": {"Vzz_1e21_V_per_m2": -0.89, "asymmetry": 0.64, "isotope": "11B", "quadrupole_coupling_size_MHz": 0.873, "highest_NQR_line_MHz": 0.465}, "B10": {"Vzz_1e21_V_per_m2": -1.19, "asymmetry": 0.25, "isotope": "11B", "quadrupole_coupling_size_MHz": 1.17, "highest_NQR_line_MHz": 0.591}, "B11": {"Vzz_1e21_V_per_m2": -0.89, "asymmetry": 0.44, "isotope": "11B", "quadrupole_coupling_size_MHz": 0.873, "highest_NQR_line_MHz": 0.45}, "B12": {"Vzz_1e21_V_per_m2": 0.81, "asymmetry": 0.75, "isotope": "11B", "quadrupole_coupling_size_MHz": 0.794, "highest_NQR_line_MHz": 0.433}, "B13": {"Vzz_1e21_V_per_m2": -1.03, "asymmetry": 0.6, "isotope": "11B", "quadrupole_coupling_size_MHz": 1.01, "highest_NQR_line_MHz": 0.536}, "B14": {"Vzz_1e21_V_per_m2": -0.77, "asymmetry": 0.48, "isotope": "11B", "quadrupole_coupling_size_MHz": 0.756, "highest_NQR_line_MHz": 0.392}, "B15": {"Vzz_1e21_V_per_m2": -1.04, "asymmetry": 0.37, "isotope": "11B", "quadrupole_coupling_size_MHz": 1.02, "highest_NQR_line_MHz": 0.522}, "B16": {"Vzz_1e21_V_per_m2": -0.82, "asymmetry": 0.6, "isotope": "11B", "quadrupole_coupling_size_MHz": 0.807, "highest_NQR_line_MHz": 0.427}, "B17": {"Vzz_1e21_V_per_m2": -0.93, "asymmetry": 0.37, "isotope": "11B", "quadrupole_coupling_size_MHz": 0.908, "highest_NQR_line_MHz": 0.464}, "B18": {"Vzz_1e21_V_per_m2": -0.83, "asymmetry": 0.47, "isotope": "11B", "quadrupole_coupling_size_MHz": 0.815, "highest_NQR_line_MHz": 0.422}, "B19": {"Vzz_1e21_V_per_m2": -1.26, "asymmetry": 0.17, "isotope": "11B", "quadrupole_coupling_size_MHz": 1.23, "highest_NQR_line_MHz": 0.619}, "B20": {"Vzz_1e21_V_per_m2": 0.8, "asymmetry": 0.77, "isotope": "11B", "quadrupole_coupling_size_MHz": 0.782, "highest_NQR_line_MHz": 0.428}, "B21": {"Vzz_1e21_V_per_m2": -0.46, "asymmetry": 0.71, "isotope": "11B", "quadrupole_coupling_size_MHz": 0.453, "highest_NQR_line_MHz": 0.245}, "B22": {"Vzz_1e21_V_per_m2": -0.83, "asymmetry": 0.22, "isotope": "11B", "quadrupole_coupling_size_MHz": 0.815, "highest_NQR_line_MHz": 0.411}, "B23": {"Vzz_1e21_V_per_m2": -1.09, "asymmetry": 0.8, "isotope": "11B", "quadrupole_coupling_size_MHz": 1.07, "highest_NQR_line_MHz": 0.59}, "B24": {"Vzz_1e21_V_per_m2": -0.91, "asymmetry": 0.51, "isotope": "11B", "quadrupole_coupling_size_MHz": 0.895, "highest_NQR_line_MHz": 0.467}, "B25": {"Vzz_1e21_V_per_m2": -1.25, "asymmetry": 0.23, "isotope": "11B", "quadrupole_coupling_size_MHz": 1.23, "highest_NQR_line_MHz": 0.62}, "B26": {"Vzz_1e21_V_per_m2": -0.65, "asymmetry": 0.68, "isotope": "11B", "quadrupole_coupling_size_MHz": 0.634, "highest_NQR_line_MHz": 0.34}, "B27": {"Vzz_1e21_V_per_m2": -0.87, "asymmetry": 0.54, "isotope": "11B", "quadrupole_coupling_size_MHz": 0.854, "highest_NQR_line_MHz": 0.447}, "B28": {"Vzz_1e21_V_per_m2": -0.88, "asymmetry": 0.32, "isotope": "11B", "quadrupole_coupling_size_MHz": 0.865, "highest_NQR_line_MHz": 0.44}, "B29": {"Vzz_1e21_V_per_m2": -0.58, "asymmetry": 0.61, "isotope": "11B", "quadrupole_coupling_size_MHz": 0.571, "highest_NQR_line_MHz": 0.302}, "B30": {"Vzz_1e21_V_per_m2": -0.93, "asymmetry": 0.45, "isotope": "11B", "quadrupole_coupling_size_MHz": 0.912, "highest_NQR_line_MHz": 0.471}, "B31": {"Vzz_1e21_V_per_m2": -0.9, "asymmetry": 0.23, "isotope": "11B", "quadrupole_coupling_size_MHz": 0.883, "highest_NQR_line_MHz": 0.446}, "B32": {"Vzz_1e21_V_per_m2": -1.23, "asymmetry": 0.34, "isotope": "11B", "quadrupole_coupling_size_MHz": 1.21, "highest_NQR_line_MHz": 0.615}, "B33": {"Vzz_1e21_V_per_m2": -1.16, "asymmetry": 0.51, "isotope": "11B", "quadrupole_coupling_size_MHz": 1.14, "highest_NQR_line_MHz": 0.594}, "B34": {"Vzz_1e21_V_per_m2": -0.6, "asymmetry": 0.88, "isotope": "11B", "quadrupole_coupling_size_MHz": 0.589, "highest_NQR_line_MHz": 0.331}, "B35": {"Vzz_1e21_V_per_m2": -0.56, "asymmetry": 0.54, "isotope": "11B", "quadrupole_coupling_size_MHz": 0.546, "highest_NQR_line_MHz": 0.286}, "B36": {"Vzz_1e21_V_per_m2": -0.89, "asymmetry": 0.43, "isotope": "11B", "quadrupole_coupling_size_MHz": 0.876, "highest_NQR_line_MHz": 0.451}, "B37": {"Vzz_1e21_V_per_m2": -1.31, "asymmetry": 0.26, "isotope": "11B", "quadrupole_coupling_size_MHz": 1.28, "highest_NQR_line_MHz": 0.648}, "B38": {"Vzz_1e21_V_per_m2": -0.64, "asymmetry": 0.24, "isotope": "11B", "quadrupole_coupling_size_MHz": 0.632, "highest_NQR_line_MHz": 0.319}, "B39": {"Vzz_1e21_V_per_m2": 0.76, "asymmetry": 0.68, "isotope": "11B", "quadrupole_coupling_size_MHz": 0.75, "highest_NQR_line_MHz": 0.403}, "B40": {"Vzz_1e21_V_per_m2": 0.62, "asymmetry": 0.84, "isotope": "11B", "quadrupole_coupling_size_MHz": 0.613, "highest_NQR_line_MHz": 0.34}, "B41": {"Vzz_1e21_V_per_m2": -0.84, "asymmetry": 0.92, "isotope": "11B", "quadrupole_coupling_size_MHz": 0.828, "highest_NQR_line_MHz": 0.469}, "B42": {"Vzz_1e21_V_per_m2": -1.04, "asymmetry": 0.19, "isotope": "11B", "quadrupole_coupling_size_MHz": 1.02, "highest_NQR_line_MHz": 0.513}, "B43": {"Vzz_1e21_V_per_m2": -0.84, "asymmetry": 0.53, "isotope": "11B", "quadrupole_coupling_size_MHz": 0.827, "highest_NQR_line_MHz": 0.432}, "B44": {"Vzz_1e21_V_per_m2": -1.21, "asymmetry": 0.4, "isotope": "11B", "quadrupole_coupling_size_MHz": 1.19, "highest_NQR_line_MHz": 0.611}, "B45": {"Vzz_1e21_V_per_m2": 0.83, "asymmetry": 0.66, "isotope": "11B", "quadrupole_coupling_size_MHz": 0.811, "highest_NQR_line_MHz": 0.434}, "B46": {"Vzz_1e21_V_per_m2": -1.02, "asymmetry": 0.21, "isotope": "11B", "quadrupole_coupling_size_MHz": 1.0, "highest_NQR_line_MHz": 0.506}, "B47": {"Vzz_1e21_V_per_m2": 0.66, "asymmetry": 0.85, "isotope": "11B", "quadrupole_coupling_size_MHz": 0.649, "highest_NQR_line_MHz": 0.361}, "B48": {"Vzz_1e21_V_per_m2": -0.73, "asymmetry": 0.84, "isotope": "11B", "quadrupole_coupling_size_MHz": 0.713, "highest_NQR_line_MHz": 0.396}, "B49": {"Vzz_1e21_V_per_m2": -0.57, "asymmetry": 0.88, "isotope": "11B", "quadrupole_coupling_size_MHz": 0.557, "highest_NQR_line_MHz": 0.312}, "B50": {"Vzz_1e21_V_per_m2": -1.31, "asymmetry": 0.3, "isotope": "11B", "quadrupole_coupling_size_MHz": 1.28, "highest_NQR_line_MHz": 0.65}, "B51": {"Vzz_1e21_V_per_m2": -0.81, "asymmetry": 0.79, "isotope": "11B", "quadrupole_coupling_size_MHz": 0.797, "highest_NQR_line_MHz": 0.438}, "B52": {"Vzz_1e21_V_per_m2": -0.69, "asymmetry": 0.08, "isotope": "11B", "quadrupole_coupling_size_MHz": 0.673, "highest_NQR_line_MHz": 0.337}, "B53": {"Vzz_1e21_V_per_m2": -1.02, "asymmetry": 0.28, "isotope": "11B", "quadrupole_coupling_size_MHz": 1.0, "highest_NQR_line_MHz": 0.508}, "B54": {"Vzz_1e21_V_per_m2": -0.96, "asymmetry": 0.82, "isotope": "11B", "quadrupole_coupling_size_MHz": 0.945, "highest_NQR_line_MHz": 0.523}, "B55": {"Vzz_1e21_V_per_m2": -0.98, "asymmetry": 0.5, "isotope": "11B", "quadrupole_coupling_size_MHz": 0.96, "highest_NQR_line_MHz": 0.499}, "B56": {"Vzz_1e21_V_per_m2": -0.79, "asymmetry": 0.6, "isotope": "11B", "quadrupole_coupling_size_MHz": 0.772, "highest_NQR_line_MHz": 0.408}}}, "structure": {"cell": {"a": 7.159, "b": 7.16, "c": 10.931, "alpha": 101.39, "beta": 102.52, "gamma": 111.38}, "sites": [["Mg", "1a", -0.0048, -0.0004, -0.0035], ["Mg", "1a", 0.4899, 0.2032, 0.2805], ["Al", "1a", 0.0111, 0.6215, 0.3887], ["Al", "1a", 0.2978, 0.6463, 0.6563], ["Al", "1a", 0.7198, 0.5914, 0.125], ["Al", "1a", 0.9558, 0.2638, 0.6966], ["B", "1a", 0.0377, 0.5257, 0.1832], ["B", "1a", 0.0406, 0.3854, 0.0303], ["B", "1a", 0.041, 0.6471, 0.0556], ["B", "1a", 0.115, 0.9751, 0.3083], ["B", "1a", 0.1177, 0.2132, 0.2801], ["B", "1a", 0.123, 0.9885, 0.4757], ["B", "1a", 0.1291, 0.3705, 0.4334], ["B", "1a", 0.1327, 0.2359, 0.5525], ["B", "1a", 0.1949, 0.575, 0.8151], ["B", "1a", 0.1987, 0.807, 0.2247], ["B", "1a", 0.2, 0.3859, 0.1881], ["B", "1a", 0.207, 0.8427, 0.5659], ["B", "1a", 0.2108, 0.5757, 0.9749], ["B", "1a", 0.2277, 0.011, 0.8429], ["B", "1a", 0.2755, 0.214, 0.437], ["B", "1a", 0.2922, 0.382, 0.7179], ["B", "1a", 0.2938, 0.6489, 0.3065], ["B", "1a", 0.3032, 0.8366, 0.0924], ["B", "1a", 0.3069, 0.4189, 0.0554], ["B", "1a", 0.3073, 0.6424, 0.4668], ["B", "1a", 0.3692, 0.851, 0.8514], ["B", "1a", 0.3713, 0.9903, 0.727], ["B", "1a", 0.3823, 0.2391, 0.8052], ["B", "1a", 0.3845, 0.0118, 0.0018], ["B", "1a", 0.3902, 0.2514, 0.9717], ["B", "1a", 0.4594, 0.5778, 0.2244], ["B", "1a", 0.4628, 0.8367, 0.25], ["B", "1a", 0.4661, 0.7002, 0.094], ["B", "1a", 0.5331, 0.5186, 0.6842], ["B", "1a", 0.5377, 0.3847, 0.5287], ["B", "1a", 0.5432, 0.646, 0.5548], ["B", "1a", 0.6092, 0.9683, 0.8084], ["B", "1a", 0.6191, 0.9813, 0.9754], ["B", "1a", 0.6215, 0.2082, 0.7807], ["B", "1a", 0.6293, 0.2329, 0.0526], ["B", "1a", 0.632, 0.3712, 0.9298], ["B", "1a", 0.6926, 0.8011, 0.7245], ["B", "1a", 0.695, 0.3836, 0.6862], ["B", "1a", 0.6978, 0.5815, 0.3142], ["B", "1a", 0.7044, 0.8361, 0.0621], ["B", "1a", 0.7116, 0.579, 0.4753], ["B", "1a", 0.7253, 0.0088, 0.3413], ["B", "1a", 0.7751, 0.2102, 0.9387], ["B", "1a", 0.7873, 0.643, 0.8057], ["B", "1a", 0.7961, 0.3825, 0.2155], ["B", "1a", 0.8018, 0.4165, 0.5556], ["B", "1a", 0.802, 0.6417, 0.9642], ["B", "1a", 0.806, 0.8415, 0.5966], ["B", "1a", 0.8716, 0.8542, 0.3462], ["B", "1a", 0.8725, 0.9852, 0.2238], ["B", "1a", 0.881, 0.2345, 0.3044], ["B", "1a", 0.8837, 0.0099, 0.4992], ["B", "1a", 0.8867, 0.2468, 0.4712], ["B", "1a", 0.958, 0.5808, 0.7249], ["B", "1a", 0.9616, 0.8387, 0.751], ["B", "1a", 0.9668, 0.6983, 0.5973]], "relaxed_in": "r²SCAN", "starting_structure": "a calculated one from the Materials Project"}, "ground_state": {"method": "r²SCAN", "program": "dft", "energy_above_hull_meV_per_atom": 0, "magnetic_order": "none"}, "notes_on_the_results": {"notes": ["By Löwdin's projections, Al1's p orbital along the axis of Vzz holds 0.36 electrons, and the two across it 0.48 each on average; Al2's p orbital along the axis of Vzz holds 0.35 electrons, and the two across it 0.49 each on average; Al3's p orbital along the axis of Vzz holds 0.36 electrons, and the two across it 0.49 each on average. These counts move charge from anions to cations, so they compare only between sites with like neighbours, and to about 0.03 electron. In our tests an imbalance of under 0.2 electron followed the gradient poorly.", "Where the asymmetry is near 1, Vzz's sign and axis say little.", "The remaining notes are on the crystal's structure and ground state.", "Learned potentials relaxed some other structures of this formula and put them higher, and DFT didn't calculate them, so one may still be lower.", "At its size, the gap in r²SCAN is typically 20 to 40% too narrow, by our tests, and can be under half the real one."]}, "run_times": {"this_property": ["r²SCAN single point with electric field gradients (62 atoms, 100 k-points): 32 s on 16 vCPUs (AMD EPYC).", "r²SCAN single point (62 atoms, 100 k-points): 61 s on 16 vCPUs (AMD EPYC).", "Together these used 25 vCPU-minutes."]}}